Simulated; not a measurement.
{"formula": "Y2Co5Ni5", "space_group": "Pmmm", "property": "magnetocrystalline anisotropy and orbital moments", "method": {"name": "r²SCAN with spin–orbit coupling, in the projected form, by second variation, summed by tetrahedra, without the spins' canting", "program": "dft", "known_error": "On 20 ferromagnetic metals in our tests, given their measured structures and orders, it had the measured easy direction for 16 and the anisotropy constant within a factor of two for 10, but another order can reverse its sign. r²SCAN has no unique form for spins that can tilt. On 60 random magnets with small cells, in the DFT code but with smearing, older PAW data and coarser k-meshes, the spin–orbit part in its multicollinear form, which we trust less, differed from the projected form's by a median of 21%, and had the other sign for 6."}, "notes": ["The anisotropy field is 2K/M, the magnetic hardness is √(K/μ₀M²), and the bound on the energy product is for a coercivity as large as that field.", "The anisotropy is for 0 K, and includes the dipolar energy. We haven't tested the orbital moments against measurements.", "An element's sites are numbered as they come in the structure.", "The remaining notes are on the crystal's structure and ground state.", "r²SCAN puts the magnetic metals Cr, Fe and Co too low in energy beside many of their compounds, so one that has been made can seem unstable, most of all where that element is among its competing phases.", "r²SCAN can give a metal moments that are too large, or that the real one lacks, and can choose the wrong order."], "values": {"anisotropy_constant_MJ_per_m3": 0.38, "anisotropy_energy_meV_per_magnetic_atom": 0.039, "easy_axis": "a", "hard_axis": "c", "direction_is_clear_of_the_k_point_error": true, "anisotropy_field_T": 1.3, "magnetic_hardness_parameter": 0.95, "bound_on_the_energy_product_kJ_per_m3": 106, "spin_magnetisation_T": 0.73, "orbital_moments_μB": {"spins along a": {"Y1": -0.016, "Y2": -0.016, "Co1": 0.066, "Co2": 0.094, "Co3": 0.104, "Ni1": 0.041, "Ni2": 0.047}, "spins along b": {"Y1": -0.004, "Y2": -0.005, "Co1": 0.069, "Co2": 0.087, "Co3": 0.084, "Ni1": 0.029, "Ni2": 0.046}}}, "structure": {"cell": {"a": 3.905, "b": 4.996, "c": 8.362}, "sites": [["Y", "1a", 0, 0, 0], ["Y", "1g", 0, 0.5, 0.5], ["Co", "1d", 0.5, 0, 0.5], ["Co", "2q", 0, 0, 0.346], ["Co", "2r", 0, 0.5, 0.1617], ["Ni", "1f", 0.5, 0.5, 0], ["Ni", "4v", 0.5, 0.2512, 0.2492]], "relaxed_in": "r²SCAN", "starting_structure": "a calculated one from the Materials Project"}, "ground_state": {"method": "r²SCAN", "program": "dft", "energy_above_hull_meV_per_atom": 73, "magnetic_order": "ferromagnetic"}, "notes_on_the_results": {"notes": ["Spin–orbit coupling is added to the collinear state by second variation. In r²SCAN the spin moments within atomic spheres are Y1 −0.15, Y2 −0.18, Co1 1.87, Co2 1.77, Co3 1.77, Ni1 0.67, Ni2 0.59 μB. The magnetic atoms are taken to be those of Co1, Co2, Co3, Ni1 and Ni2.", "The easiest direction is a. Spins along b cost 0.0390 meV per magnetic atom more, and along c, the hardest, 0.1047. The barrier between the first two is K = 0.383 MJ/m³, to within about 0.040 from the k-points and how they are summed.", "In meV per magnetic atom, the energy along b less that along a is made of +0.0155 from spin–orbit coupling in second variation with smearing, +0.0082 from removing the smearing and +0.0153 from the dipolar fields between the atoms (without a sample's shape). Half the change in each element's spin–orbit energy is Y +0.0038, Co −0.0093, Ni +0.0207. That splits what two elements cause together equally between them, and would add up to the first part if second order were exact. The shares leave out what removing the smearing adds, so they are at best a rough guide to which element causes the anisotropy.", "Orbital moments are means over a site's atoms, projected on orthogonalised (Löwdin) atomic orbitals, in second variation, and positive where parallel to the atom's spin.", "The dipolar part is summed over the spin density of the run without spin–orbit coupling. It leaves out each atom's field on itself, taking an atom to be all the points that lie nearest to it. With touching spheres as the atoms, it would be +0.0160 meV per magnetic atom, in place of +0.0153.", "In its projected form, r²SCAN sees the spin density only along the direction that is being tested, so a tilt of the spins away from that direction has no exchange field. Symmetry lets the spins cant when they lie along some of these directions. The projected form leaves out the energy of that canting, which can exceed the whole anisotropy, and reverse its sign.", "The finest k-mesh has 2,048 points. The directions' energies are summed on it by tetrahedra, which have no smearing but converge more slowly with the k-mesh. The density, the spin and orbital moments and the elements' shares have a Gaussian smearing of 0.1 eV. The PAW data and the cutoff, of 561 eV, are the defaults of the DFT code."]}, "run_times": {"this_property": ["r²SCAN single point (12 atoms, 256 k-points, spin-polarised): 35 s on 8 vCPUs (Intel Xeon).", "NumPy and SciPy, dipolar sum over the spin density: 6 s on 8 vCPUs (Intel Xeon).", "r²SCAN single point with force-theorem magnetic anisotropy, continued from the converged state (12 atoms, 256 k-points, 2,048-point k-mesh for the non-self-consistent bands, spin-polarised): 4.9 min on 8 vCPUs (Intel Xeon).", "Together these used 45 vCPU-minutes."]}}